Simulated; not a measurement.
{"formula": "La3BiS6", "space_group": "R-3", "property": "surface energy and band edges", "of": {"face": "(1 0 -1 1)", "termination": "half a plane of Bi, with S at 0.30 Å beneath it as cut"}, "method": {"name": "r²SCAN+rVV10 on a slab", "program": "dft"}, "notes": ["The cut leaves half of one plane on each side, and a face that ends in a whole plane can have very different values.", "The cut breaks 8.5 La–S (2.85 to 2.92 Å) and 4.3 Bi–S (2.76 Å) bonds per nm², for the two new faces together.", "The slab is bare and stoichiometric. A learned potential (PET-OMat) chose its cut and starting positions, from which r²SCAN+rVV10 relaxed it, with its middle held.", "The values leave out spin–orbit coupling.", "The remaining notes are on the crystal's structure and ground state.", "Without spin–orbit coupling, the gap in r²SCAN+rVV10 of a compound of Pb, Bi or Po can be far wider than the real one, as it is in PbTe and Bi₂Te₃.", "With spin–orbit coupling a gap in r²SCAN+rVV10 is usually too narrow, so it needn't be nearer the real one than the gap without."], "caution": "Some of these results are doubtful; see the notes after them.", "structure": {"cell": {"a": 11.995, "c": 14.15}, "sites": [["La", "18f", 0.0471, 0.2689, 0.2036], ["Bi", "3a", 0, 0, 0], ["Bi", "3b", 0, 0, 0.5], ["S", "18f", 0.0222, 0.2124, 0.4009], ["S", "18f", 0.031, 0.1912, 0.876]], "relaxed_in": "r²SCAN+rVV10", "starting_structure": "a calculated one from the Alexandria database", "slab": {"atoms": 80, "thickness_A": 16.7, "surface_cell": {"a": 8.38, "b": 16.76, "gamma": 88.6}}}, "values": {"surface_energy_J_per_m2": null, "ionisation_energy_eV": null, "electron_affinity_eV": null}, "ground_state": {"method": "r²SCAN+rVV10", "program": "dft", "energy_above_hull_meV_per_atom": 78, "magnetic_order": "none"}, "notes_on_the_results": {"notes": ["More than 3.5 Å below the face, neighbouring atoms move 1.0 Å against each other as the slab relaxes, so it may no longer be a piece of this crystal. So its figures are unreliable, and none is given as a value."], "on_the_method": {"known_error": "None applies, since it gives no value."}}, "run_times": {"this_property": ["The learned potential PET-OMat, first guess at the structure, which DFT may not use (20 atoms): 7 s on 4 vCPUs (AMD EPYC).", "The learned potential PET-OMat, screening and relaxations of candidate slabs, 4 runs (at most 128 atoms): from 43 s (1 face) to 6.9 min (14 faces) on 16 vCPUs (Intel Xeon), summing to 9.6 min.", "r²SCAN+rVV10 relaxation in a fixed cell, 4 runs (2 k-points, cell with vacuum): from 62 s (80 atoms, 7 steps) to 5.1 min (100 atoms, 16 steps) on 16 vCPUs (Intel Xeon), summing to 10 min.", "r²SCAN+rVV10 single point, 11 runs: from 9 s (20 atoms, 44 k-points) to 7.0 min (60 atoms, 49 k-points, cell with vacuum) on 16 vCPUs, summing to 22 min.", "r²SCAN+rVV10 single point, 2 runs (20 atoms): 15 s (3×3×3 k-mesh) and 29 s (30 k-points) on 4 vCPUs (Intel Xeon).", "r²SCAN+rVV10 single point with band energies (120 atoms, 3 k-points, bands at 11 k-points, cell with vacuum): 4.5 min on 16 vCPUs (Intel Xeon).", "r²SCAN+rVV10 single point with band energies (20 atoms, 3×3×3 k-mesh, bands at 1 k-point): 16 s on 4 vCPUs (Intel Xeon).", "HSE06 single point with band energies (20 atoms, 3×3×3 k-mesh, bands at 1 k-point): 51 s on 16 vCPUs (Intel Xeon).", "Together these used 13 vCPU-hours.", "These runs were for 5 cuts of its faces together."]}}